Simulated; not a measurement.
{"formula": "Ag2HgSF2", "space_group": "Cmcm", "property": "effective masses", "method": {"name": "r²SCAN without spin–orbit coupling or phonons, as the bare bands' conductivity masses, averaged over each edge's carriers at 300 K", "program": "The DFT code and BoltzTraP2 26.3.1"}, "notes": ["A carrier's mass is the harmonic mean over directions.", "The distance to the next band is the least at one k-point, among the states within 0.1 eV of the edge.", "Spin–orbit coupling on its heavy atoms can change the masses markedly.", "Coordinates of k are in the reciprocal axes of the conventional cell.", "The remaining notes are on the crystal's structure and ground state.", "r²SCAN puts Cu's and Ag's filled d levels too high, so such a compound's gap is typically 1 to 2 eV too narrow, and can close."], "caution": "Some of these results are doubtful; see the notes after them.", "values": {"electron_mass_mₑ": 0.44, "electron_masses_by_direction_mₑ": {"along a": 0.37, "along b": 0.43, "along c": 0.56}, "electron_density_of_states_mass_mₑ": 0.43, "effective_density_of_conduction_states_at_300_K_per_cm3": 7.1e+18, "conduction_bottom_at": "Γ", "distance_to_the_next_conduction_band_eV": 1.68, "hole_mass_mₑ": 1.8, "hole_masses_by_direction_mₑ": {"along c": 1.1, "along a": 1.5, "along b": 6.2}, "hole_density_of_states_mass_mₑ": 2.4, "effective_density_of_valence_states_at_300_K_per_cm3": 9.2e+19, "valence_top_at": "zone-boundary point k = (1, 0, 0)", "distance_to_the_next_valence_band_eV": 0.29}, "structure": {"cell": {"a": 12.905, "b": 5.651, "c": 6.261}, "sites": [["Ag", "8g", 0.182, 0.4123, 0.25], ["Hg", "4a", 0, 0, 0], ["S", "4c", 0, 0.3199, 0.25], ["F", "8g", 0.1551, 0.8454, 0.25]], "relaxed_in": "r²SCAN", "starting_structure": "a calculated one, made by putting other elements into a structure from the Materials Project or the Crystallography Open Database and relaxing it with the learned potential PET-OMat"}, "ground_state": {"method": "r²SCAN", "program": "dft", "energy_above_hull_meV_per_atom": 38, "magnetic_order": "none"}, "notes_on_the_results": {"notes": ["The gap of these bands, 1.28 eV, is well under HSE06's with spin–orbit coupling, 2.18, so their edges may be other states than the real ones, or have other shapes."], "on_the_method": {"known_error": "These bands' gap is far from HSE06's, which our tests don't cover, and a light band's mass can then be off by a factor of two or more."}}, "run_times": {"this_property": ["r²SCAN single point with band energies, 2 runs (12 atoms, 48 k-points, bands at 51 k-points): 19 s each on 4 vCPUs (Intel Xeon).", "r²SCAN single point with band energies, 4 runs (12 atoms, 48 k-points): from 10 s (bands at 244 k-points) to 20 s (bands at 320 k-points) on 16 vCPUs, summing to 65 s.", "BoltzTraP2, band interpolation and Boltzmann transport (12 atoms, 4 bands, 532 irreducible k-points): 14 s on 4 vCPUs (Intel Xeon).", "Together these used 21 vCPU-minutes."]}}